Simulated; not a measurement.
{"formula": "SmCrO3", "space_group": "Pnma", "property": "relaxed structure and ground state", "method": {"name": "PBE+U (U = 2.8 eV on Cr)", "program": "our DFT code", "in_general": "The crystal is relaxed with density functional theory in our DFT code, a plane-wave PAW code, using PBE+U, with spin. That is PBE, a GGA functional, with Dudarev's U of 2.4 eV on V, 2.8 eV on Cr, 3.9 eV on Mn, 3.5 eV on Fe, 3.32 eV on Co, 6.2 eV on Ni, 4.38 eV on Mo and 6.2 eV on W. DFT starts from a learned potential's guess (PET-MAD or PET-OMat) where that lies near the starting structure, and from the starting structure too where the guess goes far. A few collinear magnetic orders are tried wherever a moment survives, and the relaxation keeps the starting symmetry unless such an order, or an order of the orbitals, lowers it. All this is at 0 K, for perfectly ordered crystals, without zero-point energy, spin–orbit coupling or long-range dispersion forces. Each U acts on the metal's d orbitals, made orthogonal to its neighbours' orbitals. The values are those that Wang et al. use (2021, Sci. Rep. 11, 15496), but we refitted V's, Cr's and Fe's to measured enthalpies, since theirs act on other orbitals and are too strong on these. With a U the d electrons can settle in several states. So where a magnetic ion's electrons have a choice of orbitals, or a magnet has little or no gap, our DFT code searches for the lowest state within the cell. Where its orbitals have less symmetry than the crystal, the atoms are free to follow.", "caveats": ["Sm's empty 4f level may really lie below the conduction band, and narrow the gap.", "Holding 4f in the core leaves false steps in formation energy. Beyond La's own error against measurement, our sesquioxides in plain PBE are bound too weakly by 0.5 eV for each Pr, 0.3 for Nd and 0.2 for Sm or Lu, while Gd to Tm lie within 0.1.", "The steps are smaller in halides and alloys. The energy above competing phases mostly cancels these steps. A frozen 4f shell overstates the lanthanides' contraction. In our r²SCAN tests against measured cells, insulators' volumes were typically 2% too large with Pr or Nd and 1 to 2% too small with Dy to Tm, against 0.5% too large with Y, La or Lu.", "The reference energies of O₂, F₂, Cl₂ and each metal with a U, and most values of U, were fitted to measured formation enthalpies, which may have included this crystal's.", "Our PAW files hold the 4f electrons of Sm in the core, as those of a trivalent ion, so its 4f moments and levels are left out unless a method treats that shell by name."]}, "notes": ["Sm is calculated as trivalent, with its 4f electrons held in the core, so their moment and levels are left out. Its PAW file is pslibrary's, regenerated by Quantum ESPRESSO 7.5's atomic code with an added f projector that was set by agreement with VASP."], "values": {"volume_Å3_per_atom": 11.63, "density_g_per_cm3": 7.15, "formation_energy_eV_per_atom": -3.096, "band_gap_eV": 2.7, "least_direct_gap_eV": 2.74, "magnetic_order_without_4f_moments": "antiferromagnetic", "net_spin_moment_without_4f_moments_μB_per_formula_unit": 0.0, "largest_atomic_spin_moment_without_4f_moments_μB": 2.41}, "structure": {"cell": {"a": 5.598, "b": 7.714, "c": 5.388}, "sites": [["Sm", "4c", 0.0585, 0.25, 0.4849], ["Cr", "4a", 0, 0, 0], ["O", "4c", 0.4712, 0.25, 0.5947], ["O", "8d", 0.2039, 0.5496, 0.7013]], "relaxed_in": "PBE+U (U = 2.8 eV on Cr)", "starting_structure": "a calculated one from the Materials Project", "before_relaxation": {"space_group": "Pnma", "cell": {"a": 5.547, "b": 7.654, "c": 5.352}, "sites": [["Sm", "4c", 0.058, 0.25, 0.4856], ["Cr", "4a", 0, 0, 0], ["O", "4c", 0.474, 0.25, 0.5926], ["O", "8d", 0.2038, 0.5486, 0.7014]]}}, "notes_on_the_results": {"notes": ["Relaxed SmCrO₃: space group Pnma, 20 atoms in the primitive cell, 11.63 Å³ per atom, 7.15 g/cm³", "Neighbours: Sm has 8 O at 2.32 to 2.71 Å [1 more O at 3.16 Å]. Cr has 6 O (2 at 2.00, 2 at 2.01 and 2 at 2.02 Å) [CrO₆ octahedron]. O1 has 2 Cr at 2.00 Å (149° apart) and 2 Sm at 2.32 and 2.39 Å. O2 has 2 Cr at 2.01 and 2.02 Å (149° apart) and 3 Sm (1 at 2.36, 1 at 2.55 and 1 at 2.71 Å). The shortest Sm–Cr distance is 3.14 Å, Sm–Sm 3.77 Å and Cr–Cr 3.86 Å.", "Formation energy: −3.096 eV per atom, from rhombohedral Sm (space group R-3m), Cr's fitted energy and O₂'s fitted energy.", "Holding 4f in the core leaves false steps in formation energy. Beyond La's own error against measurement, our sesquioxides in plain PBE are bound too weakly by 0.5 eV for each Pr, 0.3 for Nd and 0.2 for Sm or Lu, while Gd to Tm lie within 0.1. The steps are smaller in halides and alloys. The energy above competing phases mostly cancels these steps. A frozen 4f shell overstates the lanthanides' contraction. In our r²SCAN tests against measured cells, insulators' volumes were typically 2% too large with Pr or Nd and 1 to 2% too small with Dy to Tm, against 0.5% too large with Y, La or Lu. Sm's empty 4f level may really lie below the conduction band, and narrow the gap.", "Magnetism: antiferromagnetic, with no net moment. Spins are opposed in all of the Cr–Cr pairs at 3.86 Å and in all at 3.88 Å. The spins form alternating (110) layers, 2.3 Å apart. The pairs that O bridges at over 140° are Cr–O–Cr at 3.86 Å (149°) and 3.88 Å (149°), all opposed. The moments within atomic spheres, whose radii are about 0.4 of each atom's shortest bond and so grow with it, are Cr ±2.41 μB. Sm's 4f moment is left out, since its 4f electrons are held in the core.", "This is the lowest state found from 18 collinear starts. On the structure relaxed from parallel spins, rougher runs with fewer k-points give the states these energies in meV per Cr, by the share of Cr–Cr pairs that are opposed: this order (all at 3.86 Å, all at 3.89 Å and none at 5.39 Å), −22; half at 3.86 Å, all at 3.89 Å and none at 5.39 Å, −18.4; none at 3.86 Å, all at 3.89 Å and none at 5.39 Å, −15.8; all at 3.86 Å, half at 3.89 Å and all at 5.39 Å, −15.2; parallel, 0. With each relaxed and with the full k-points, this state lies 24 meV per Cr below parallel spins. The list leaves out further states, from −14.3 up.", "Occupations of the d shells' natural orbitals, out of 1 for each spin, with U = 2.8 eV on Cr: Cr, majority 0.99 × 2, 0.98, 0.32 × 2 and minority 0.24, 0.23, 0.11, 0.09 × 2.", "Band gap (PBE+U): 2.70 eV, indirect, from the zone-boundary point k = (0.5, 0, 0.5) to Γ. The least direct gap is 2.74 eV, at the zone-boundary point k = (0.5, 0, 0.5). Here k is in the reciprocal axes of the conventional cell."]}, "run_times": {"this_calculation": ["The learned potential PET-OMat, first guess at the structure, which DFT may not use (20 atoms): 10 s on 4 vCPUs (AMD EPYC).", "Our DFT code, PBE+U single point, 22 runs: from 6 s (20 atoms, 24 k-points, light settings) to 55 s (40 atoms, 16 k-points, spin-polarised, light settings) on 4 vCPUs, summing to 7.7 min.", "Our DFT code, PBE+U single point (20 atoms, 180 k-points, spin-polarised): 13 s on 16 vCPUs (AMD EPYC).", "Our DFT code, PBE+U relaxation (20 atoms, 36 k-points, spin-polarised, 6 steps): 2.0 min on 4 vCPUs (Intel Xeon).", "Our DFT code, PBE+U relaxation (20 atoms, 36 k-points, spin-polarised, 5 steps): 51 s on 16 vCPUs (AMD EPYC).", "Our DFT code, PBE+U single point with band energies, 2 runs (20 atoms, 180 k-points, spin-polarised): 36 s (bands at 51 k-points) and 68 s (bands at 100 k-points) on 16 vCPUs (Intel Xeon).", "Together these used 84 vCPU-minutes."]}}